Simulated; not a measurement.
{"formula": "MnNbO3", "space_group": "P-1", "property": "infrared spectrum", "method": {"name": "r²SCAN+U (U = 1.7 eV on Mn), from the harmonic vibrations at Γ and the Born charges, with those charges from Berry phases, and with the electronic permittivity in HSE06", "program": "dft", "known_error": "In our tests of r²SCAN on 200 measured infrared and Raman lines of 41 crystals, half of the frequencies were within 1.6% and nine in ten within 7%, soft ones worst, but no intensity was compared with a measurement; none of those tests was on a magnet."}, "notes": ["In our tests HSE06's electronic permittivity was 5% below the measured one in MnO, and 7 to 25% below PBEsol+U's in four oxides.", "By symmetry, the optical modes are 15Ag, seen in Raman spectra alone; and 12Au, seen in infrared spectra alone.", "Only a few kinds of bond are examined in naming a mode's motion, so it may also stretch others.", "The lines are at their harmonic, transverse frequencies. Stability away from Γ wasn't calculated. Intensities are areas, averaged over directions and for a mole of the formula as it's written. A relative one has the largest as 100, and is null where symmetry forbids the line. Only the main shares of the kinetic energy are given.", "The remaining notes are on the crystal's structure and ground state.", "In our tests on oxides, the gap in r²SCAN with a U missed measured ones by 0.5 eV on average, and was about as often too wide as too narrow.", "r²SCAN+U can choose the wrong magnetic order, or give one to a crystal that really has none."], "values": {"infrared_active_lines": 12, "strongest_line_cm-1": 478, "its_intensity_km_per_mol": 1183, "total_intensity_km_per_mol": 4689, "highest_polar_longitudinal_frequency_cm-1": 757, "lines": [{"frequency_cm-1": 157, "symmetry": "Ag", "relative_intensity": null, "raman_active": true, "kinetic_energy": "Mn 81%, Nb 16%"}, {"frequency_cm-1": 164, "symmetry": "Au", "relative_intensity": 9, "raman_active": false, "kinetic_energy": "Mn 65%, Nb 23%"}, {"frequency_cm-1": 165, "symmetry": "Ag", "relative_intensity": null, "raman_active": true, "kinetic_energy": "Mn 52%, Nb 31%, O 18%"}, {"frequency_cm-1": 184, "symmetry": "Au", "relative_intensity": 1, "raman_active": false, "kinetic_energy": "Mn 55%, Nb 34%"}, {"frequency_cm-1": 194, "symmetry": "Ag", "relative_intensity": null, "raman_active": true, "kinetic_energy": "Mn 67%, O 30%"}, {"frequency_cm-1": 208, "symmetry": "Ag", "relative_intensity": null, "raman_active": true, "kinetic_energy": "Mn 46%, Nb 40%"}, {"frequency_cm-1": 214, "symmetry": "Au", "relative_intensity": 32, "raman_active": false, "kinetic_energy": "Mn 61%, O 26%"}, {"frequency_cm-1": 234, "symmetry": "Ag", "relative_intensity": null, "raman_active": true, "kinetic_energy": "O 64%, Mn 19%, Nb 17%"}, {"frequency_cm-1": 242, "symmetry": "Ag", "relative_intensity": null, "raman_active": true, "kinetic_energy": "O 47%, Nb 35%, Mn 18%"}, {"frequency_cm-1": 260, "symmetry": "Au", "relative_intensity": 46, "raman_active": false, "kinetic_energy": "O 80%"}, {"frequency_cm-1": 297, "symmetry": "Au", "relative_intensity": 4, "raman_active": false, "kinetic_energy": "O 83%"}, {"frequency_cm-1": 321, "symmetry": "Ag", "relative_intensity": null, "raman_active": true, "kinetic_energy": "O 55%, Nb 38%"}, {"frequency_cm-1": 333, "symmetry": "Au", "relative_intensity": 50, "raman_active": false, "kinetic_energy": "O 76%, Nb 18%"}, {"frequency_cm-1": 334, "symmetry": "Ag", "relative_intensity": null, "raman_active": true, "kinetic_energy": "Nb 61%, O 34%"}, {"frequency_cm-1": 349, "symmetry": "Ag", "relative_intensity": null, "raman_active": true, "kinetic_energy": "O 63%, Nb 35%"}, {"frequency_cm-1": 364, "symmetry": "Au", "relative_intensity": 29, "raman_active": false, "kinetic_energy": "O 78%, Nb 16%"}, {"frequency_cm-1": 409, "symmetry": "Au", "relative_intensity": 28, "raman_active": false, "kinetic_energy": "O 93%", "motion": "stretches Nb–O"}, {"frequency_cm-1": 432, "symmetry": "Au", "relative_intensity": 18, "raman_active": false, "kinetic_energy": "O 96%", "motion": "stretches Nb–O"}, {"frequency_cm-1": 435, "symmetry": "Ag", "relative_intensity": null, "raman_active": true, "kinetic_energy": "O 93%", "motion": "stretches Nb–O"}, {"frequency_cm-1": 450, "symmetry": "Ag", "relative_intensity": null, "raman_active": true, "kinetic_energy": "O 97%", "motion": "stretches Nb–O"}, {"frequency_cm-1": 478, "symmetry": "Ag", "relative_intensity": null, "raman_active": true, "kinetic_energy": "O 94%", "motion": "stretches Nb–O"}, {"frequency_cm-1": 478, "symmetry": "Au", "relative_intensity": 100, "raman_active": false, "kinetic_energy": "O 86%", "motion": "stretches Nb–O"}, {"frequency_cm-1": 553, "symmetry": "Ag", "relative_intensity": null, "raman_active": true, "kinetic_energy": "O 96%", "motion": "stretches Nb–O"}, {"frequency_cm-1": 600, "symmetry": "Au", "relative_intensity": 45, "raman_active": false, "kinetic_energy": "O 87%", "motion": "stretches Nb–O"}, {"frequency_cm-1": 603, "symmetry": "Ag", "relative_intensity": null, "raman_active": true, "kinetic_energy": "O 93%", "motion": "stretches Nb–O"}, {"frequency_cm-1": 620, "symmetry": "Au", "relative_intensity": 34, "raman_active": false, "kinetic_energy": "O 96%", "motion": "stretches Nb–O"}, {"frequency_cm-1": 686, "symmetry": "Ag", "relative_intensity": null, "raman_active": true, "kinetic_energy": "O 99%", "motion": "stretches Nb–O"}]}, "structure": {"cell": {"a": 5.137, "b": 5.236, "c": 5.702, "alpha": 66.43, "beta": 64.26, "gamma": 61.34}, "sites": [["Mn", "2i", 0.1391, 0.1501, 0.0726], ["Nb", "2i", 0.3667, 0.3608, 0.4639], ["O", "2i", 0.0463, 0.4727, 0.2626], ["O", "2i", 0.2795, 0.9327, 0.7204], ["O", "2i", 0.4455, 0.7447, 0.2351]], "relaxed_in": "r²SCAN+U (U = 1.7 eV on Mn)", "starting_structure": "a calculated one from the Open Quantum Materials Database"}, "ground_state": {"method": "r²SCAN+U", "program": "dft", "energy_above_hull_meV_per_atom": 43, "magnetic_order": "antiferromagnetic"}, "notes_on_the_results": {"notes": ["The Born charges, as means over directions and each element's atoms, are 2.65 for Mn, 4.34 for Nb and −2.33 for O. A line's dipole needn't follow from the mean Born charges, since their principal values run from 3.40 to 5.97 for Nb and from −4.10 to −1.11 for O.", "The remaining notes are on the crystal's structure and ground state.", "The crystal's relaxation began in space group R-3 with 10 atoms in the primitive cell, and didn't keep that symmetry."]}, "run_times": {"this_property": ["r²SCAN+U finite-difference Γ-point phonons with their ground state (10 atoms, 180 k-points, spin-polarised): 8.3 min on 16 vCPUs (AMD EPYC).", "r²SCAN+U single point with Berry-phase polarisation, 31 runs (10 atoms, 392 k-points, spin-polarised): 18 to 32 s each on 16 vCPUs (AMD EPYC), summing to 13 min.", "HSE06 single point (10 atoms, 80 k-points, spin-polarised): 46 s on 16 vCPUs (AMD EPYC).", "HSE06 DFPT permittivity and Born charges with their ground state (10 atoms, 80 k-points, further k-points of its own for the field's response, spin-polarised): 5.2 min on 32 vCPUs (AMD EPYC).", "Together these used 8.7 vCPU-hours."]}}